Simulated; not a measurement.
{"formula": "BaMn2AsP", "space_group": "I4mm", "property": "lattice thermal conductivity", "of": {"temperature_K": 300}, "method": {"name": "the phonons' Boltzmann equation with three-phonon, four-phonon and isotope scattering but none by spins, and wave-like tunnelling between branches, on forces from r²SCAN", "program": "The DFT code, phono3py 4.13 and FourPhonon 1.3, with our own scripts for the force constants", "known_error": "In our test of r²SCAN near 300 K on 44 crystals that are bonded in three dimensions, it lay typically 13% above single crystals' measured values and 50% above polycrystals', and one in ten was off by a factor of 2. None of those was a metal or a magnet, or held hydrogen."}, "notes": ["As and P are ordered here on sites with like surroundings, over which a real sample may mix them at random. The conductivity is the ordered model's. Scattering by disorder is left out, so the disordered alloy's may be several times lower, above all where it mixes unlike masses.", "The conductivity is a mean over directions, for the perfect lattice as it is at 0 K, whether or not that survives to this temperature.", "The force constants were fitted to the forces in 138 randomly displaced supercells, with Born charges found by perturbation theory with PBEsol+U, on the crystal as relaxed in that, with a U of 3.9 eV on Mn.", "The forces are those of the antiferromagnetic state that was calculated, at 0 K. Heat that the spins carry is left out, and so is their scattering of phonons. That scattering would lower the lattice's part, above all where the spins are disordered. In our test at 300 K, MnF₂, MnO and MnTe, and NiO and Fe₂O₃ with a U, came out at 0.7 to 1.4 times their measured conductivities, but Cr₂O₃ at 3.4 times.", "The strongest bonds set the cubic forces' share, which says little of a loosely held atom.", "The carriers' medians are weighted by the heat that each mode carries, and that of the free path needn't be the product of the other two. These medians follow whichever modes still carry the heat, so more scattering can raise them.", "Branches are counted from the lowest at each wavevector.", "The phonons' mesh has 2,890 wavevectors, and a listed mode's share of the heat is that of all its equivalent wavevectors together. The modes nearest Γ also stand for the longer waves that the mesh misses, so their shares, and those of the lowest frequencies, depend on the mesh.", "Tunnelling between branches is in the conductivity, and is left out of the shares of the heat and of the medians.", "The grains' walls are taken to scatter every phonon. The values by axis within one grain include tunnelling.", "The heat capacity and the diffusivity too are the vibrations' alone.", "Wavevectors q are in the reciprocal axes of the conventional cell.", "The remaining notes are on the crystal's structure and ground state.", "r²SCAN can choose the wrong magnetic order, or give one to a crystal that really has none."], "caution": "The crystal's structure or ground state is in some doubt; see the notes after the results.", "structure": {"cell": {"a": 4.098, "c": 13.288}, "sites": [["Ba", "2a", 0, 0, 0], ["Mn", "4b", 0, 0.5, 0.2435], ["As", "2a", 0, 0, 0.3562], ["P", "2a", 0, 0, 0.6424]], "relaxed_in": "r²SCAN", "starting_structure": "a calculated one from the Open Quantum Materials Database"}, "values": {"conductivity_W_per_m_K": 4.5, "conductivity_by_axis_W_per_m_K": {"a": 5.3, "b": 5.3, "c": 2.7}, "isotopically_pure_conductivity_W_per_m_K": 4.5, "conductivity_in_100_nm_grains_W_per_m_K": 3.2, "conductivity_by_axis_within_one_100_nm_grain_W_per_m_K": {"a": 3.9, "b": 3.9, "c": 1.7}, "frequency_below_which_heat_is_carried_in_100_nm_grains_cm-1": {"50%": 70, "90%": 166}, "percent_of_heat_by_the_lowest_three_branches_in_100_nm_grains": 59, "lattice_thermal_diffusivity_mm2_per_s": 2.6, "isochoric_heat_capacity_MJ_per_m3_K": 1.74, "heat_carriers": {"median_free_path_nm": 20, "median_speed_km_per_s": 1.9, "median_lifetime_ps": 11, "percent_of_heat_capacity_that_carries_half_the_heat": 2.4}, "frequency_below_which_heat_is_carried_cm-1": {"50%": 60, "90%": 151}, "percent_of_heat_by_frequency_cm-1": {"0 to 25": 17, "25 to 50": 24, "50 to 75": 24, "75 to 100": 16, "100 to 125": 4, "125 to 150": 4, "150 to 175": 4, "175 to 200": 1, "200 to 225": 2, "over 225": 3}, "percent_of_heat_by_branch": {"1": 11, "2": 29, "3": 29, "4": 6, "5": 6, "6": 4, "7 to 15": 15}, "modes_that_carry_the_most_heat": [{"branch": 3, "at": "q = (1/17, 0, 0)", "equivalent_wavevectors": 4, "frequency_cm-1": 22, "speed_km_per_s": 4.6, "lifetime_ps": 96, "percent_of_heat": 4.4}, {"branch": 2, "at": "q = (1/17, 0, 1/5)", "equivalent_wavevectors": 8, "frequency_cm-1": 17, "speed_km_per_s": 2.5, "lifetime_ps": 160, "percent_of_heat": 3.8}, {"branch": 3, "at": "q = (0, 0, 1/5)", "equivalent_wavevectors": 2, "frequency_cm-1": 20, "speed_km_per_s": 3.9, "lifetime_ps": 120, "percent_of_heat": 2.2}, {"branch": 2, "at": "q = (1/17, 0, 0)", "equivalent_wavevectors": 4, "frequency_cm-1": 12, "speed_km_per_s": 2.5, "lifetime_ps": 120, "percent_of_heat": 1.6}, {"branch": 2, "at": "q = (1/17, 1/17, 0)", "equivalent_wavevectors": 4, "frequency_cm-1": 21, "speed_km_per_s": 3.0, "lifetime_ps": 96, "percent_of_heat": 1.6}, {"branch": 3, "at": "q = (2/17, 0, 0)", "equivalent_wavevectors": 4, "frequency_cm-1": 44, "speed_km_per_s": 4.2, "lifetime_ps": 55, "percent_of_heat": 1.5}, {"branch": 3, "at": "q = (2/17, 1/17, 0)", "equivalent_wavevectors": 8, "frequency_cm-1": 46, "speed_km_per_s": 3.9, "lifetime_ps": 30, "percent_of_heat": 1.4}, {"branch": 3, "at": "q = (1/17, 0, 1/5)", "equivalent_wavevectors": 8, "frequency_cm-1": 28, "speed_km_per_s": 4.1, "lifetime_ps": 19, "percent_of_heat": 1.2}], "heat_capacity_weighted_anharmonic_linewidth_percent_of_frequency": 1.1, "cubic_forces_at_classical_thermal_displacements_percent_of_harmonic": 20, "four_phonon_percent_of_heat_carrying_phonons_scattering": 13, "tunnelling_percent_of_conductivity": 2}, "ground_state": {"method": "r²SCAN", "program": "dft", "energy_above_hull_meV_per_atom": 3, "magnetic_order": "antiferromagnetic"}, "notes_on_the_results": {"notes": ["The conductivity would be 17% higher without four-phonon scattering, and 3% lower in the relaxation-time approximation.", "Our own correction for the longest sound waves, which phono3py's mesh samples poorly, gives 7% of the conductivity.", "By the fitted force constants, the lowest optical mode at Γ is 70 cm⁻¹, moving the atoms mostly perpendicular to c, with 61% of its kinetic energy on Ba, 22% on Mn and 12% on As; and the lowest mode of the waves that double the cell, at the zone-boundary point q = (0, 0, 1), is 46 cm⁻¹, moving the atoms mostly perpendicular to c, with 43% of its kinetic energy on Mn, 32% on As and 15% on Ba. A mode can be low because its atoms are heavy, so these shares needn't show which atom is held most loosely.", "A separate calculation of its harmonic spectrum, by frozen waves, found no imaginary mode at its own wavevectors.", "The remaining notes are on the crystal's structure and ground state.", "Without a U, the gap in r²SCAN of a compound with moments on an open d shell can be several times too narrow."]}, "run_times": {"this_property": ["Drawing of randomly displaced supercells: 1 s on 4 vCPUs (AMD EPYC).", "r²SCAN single point, 110 runs (spin-polarised): from 6 s (20 atoms, 16 k-points) to 78 s (30 atoms, 36 k-points) on 16 vCPUs, summing to 37 min.", "r²SCAN single point, 32 runs (spin-polarised): from 26 s (20 atoms, 12 k-points) to 57 s (25 atoms, 2×2×2 k-mesh) on 4 vCPUs (Intel Xeon), summing to 24 min.", "PBEsol+U single point, 3 runs (5 atoms, spin-polarised): from 12 s (100 k-points) to 33 s (512 k-points) on 4 vCPUs (Intel Xeon), summing to 73 s.", "PBEsol+U relaxation (5 atoms, 147 k-points, spin-polarised, 5 steps): 28 s on 4 vCPUs (Intel Xeon).", "PBEsol+U single point with band energies, 2 runs (5 atoms, 400 k-points, spin-polarised): 29 s (bands at 11 k-points) and 69 s (bands at 185 k-points) on 4 vCPUs (Intel Xeon).", "PBEsol+U DFPT permittivity and Born charges with their ground state (5 atoms, 400 k-points, 1,600-point k-mesh for the density and further k-points of its own for the field's response, spin-polarised): 64 s on 16 vCPUs (AMD EPYC).", "phono3py and FourPhonon, phonon Boltzmann transport with three-phonon scattering and randomly sampled four-phonon processes, after a fit of force constants to given forces (5 atoms, 2,890 three-phonon q-points): 3.9 min on 16 vCPUs (AMD EPYC).", "Together these used 13 vCPU-hours."]}}